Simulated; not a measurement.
{"formula": "CaY2ScSe4", "space_group": "P2/m", "property": "orbital make-up of the electronic states", "method": {"name": "r²SCAN, with Löwdin's projections of the states", "program": "our DFT code", "known_error": "In our tests on 61 crystals, our DFT code and VASP agreed within 0.05 eV on a centre and 1 point on a share nine times in ten, but another choice of orbitals often changes a share by 10 to 60% of itself, and typically moves a centre by 0.1 eV, or by 0.3 for an early metal's d and 0.7 for a metal's p."}, "notes": ["Our DFT code projects the states on free atoms' orbitals, made orthogonal by Löwdin's method, and our own script averages over energy, so counts and shares are approximate.", "A shell's centre is the mean energy of the middle 80% of its filled states, over all its element's atoms, and its marks are the means around their 10% and 90% points. Its count includes its share of the bonds, so a formally empty shell has one too.", "Energies are from the Fermi level, and states are counted down to −17 eV. A shell may have gaps between its marks, so its centre is a mean and needn't be a level. Weight in a distant band can pull a mark far out, and the centre too.", "Densities of states are of both spins, and are converged to about 5%, except beside narrow peaks and in dips. Those at the Fermi level are averaged over about 0.1 eV, so beside a steep edge they take in its tail.", "The rest of the states lies in shells that aren't named, such as most elements' outer s, or in no orbital, as between the atoms. Most metals' empty p shells aren't projected on, so their neighbours' counts and shares take in part of that weight.", "The empty d shell of Ca is projected on for the shares, and not for the counts.", "The d shells of Ca, Y and Sc are wide enough to take in part of the neighbours' states, so their weight in the filled states and at the Fermi level can be too high.", "These states are calculated without spin–orbit coupling, which would split Se 4p."], "structure": {"cell": {"a": 7.005, "b": 4.034, "c": 7.01, "beta": 109.29}, "sites": [["Ca", "1a", 0, 0, 0], ["Y", "1f", 0, 0.5, 0.5], ["Y", "1g", 0.5, 0, 0.5], ["Sc", "1e", 0.5, 0.5, 0], ["Se", "2m", 0.2597, 0, 0.7596], ["Se", "2n", 0.2556, 0.5, 0.2461]], "relaxed_in": "r²SCAN", "starting_structure": "a calculated one from the Alexandria database"}, "values": {"filled_shells": {"Y 4d": {"electrons_per_atom": 2.2, "centre_eV": null, "lower_mark_eV": null, "upper_mark_eV": -0.3}, "Sc 3d": {"electrons_per_atom": 1.9, "centre_eV": -2.94, "lower_mark_eV": null, "upper_mark_eV": -0.2}, "Se 4p": {"electrons_per_atom": 4.8, "centre_eV": -5.08, "lower_mark_eV": -6.3, "upper_mark_eV": -4.1}}, "states_at_the_fermi_level_per_eV_per_atom": 0.49, "mean_states_per_eV_per_atom_in_ranges_from_the_fermi_level": {"−1.5 to 0 eV": 0.24, "−0.3 to 0 eV": 0.39, "0 to 0.3 eV": 0.54, "0 to 1.5 eV": 0.91}, "shares_at_the_fermi_level_percent": {"Y 4d": 45, "Sc 3d": 35, "Se 4p": 7, "Ca 3d": 7, "the rest": 7}, "states_at_the_fermi_level_per_eV_per_atom_of_its_element": {"Ca 3d": 0.26, "Y 4d": 0.87, "Sc 3d": 1.35, "Se 4p": 0.066}}, "ground_state": {"method": "r²SCAN", "program": "our DFT code", "energy_above_hull_meV_per_atom": 41, "magnetic_order": "none"}, "notes_on_the_results": {"notes": ["Part of Y 4d lies far down, among the s bands, which pull its lower mark down to −11.3 eV, and can pull its centre too, which comes out at −3.95 eV, so neither is given as a value.", "Part of Sc 3d lies far down, among the s bands, which pull its lower mark down to −8.2 eV, so that isn't given as a value.", "Within 1.5 eV of the Fermi level the density of states, per eV and atom and averaged over about 0.1 eV, is highest (1.36) at +1.45 eV. Within 1.5 eV of the Fermi level it is lowest (0.068) at the lower end of that range."]}, "run_times": {"this_property": ["Our DFT code, r²SCAN single point with density of states, 2 runs (8 atoms, 324 k-points, 1,600-point k-mesh for the density of states): 33 s each on 16 vCPUs (AMD EPYC).", "Of these, the runs added for the analysis of the shells (methods run: r²SCAN) used 8.8 vCPU-minutes.", "Of these, the runs added for the analysis of the Fermi level (methods run: r²SCAN) used 8.8 vCPU-minutes.", "A calculation may also rest on runs that weren't added for it."]}}